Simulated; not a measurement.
{"formula": "BaCu8Mg2V6O26", "space_group": "Pm", "property": "relaxed structure and formation energy", "method": {"name": "r²SCAN+U (U = 3 eV on Cu and 1 eV on V)", "program": "dft", "known_error": "On oxides, oxysalts and halides of mono- and divalent Cu in our tests, each left out of the fit of its elements' energies, it missed measured formation enthalpies by 0.02 eV per atom on average. Its competing phases and elements may have used any of our builds. Put on one zero, their energies agreed within 0.13 meV per atom in nine of ten, but about one magnetic run in fifty ended in another state."}, "notes": ["A learned potential took the relaxation's first steps, and DFT finished it. No distortion of lower symmetry was looked for, except any that an order of spins or orbitals brings, so the crystal may be unstable against one.", "The hull is built from a list of measured and predicted phases of these elements, in the same method. Most of those were relaxed by a learned potential and then loosely by DFT, which in a few left the potential's cell as it was.", "The energies of the metals with a U, and of O₂, F₂ and Cl₂, each have a shift that is fitted to measured formation enthalpies.", "A label such as Cu1 counts that element's sites, in the structure's order.", "In our tests on ten oxides and oxychlorides of divalent Cu, the gap in r²SCAN with a U missed measured ones by 0.4 eV on average, and was from 1.0 too narrow to 0.4 too wide.", "r²SCAN+U can choose the wrong magnetic order, or give one to a crystal that really has none."], "caution": "Some of these results are doubtful; see the notes after them.", "structure": {"cell": {"a": 8.326, "b": 5.989, "c": 10.737, "beta": 98.27}, "sites": [["Ba", "1a", -0.0029, 0, -0.0008], ["Cu", "1a", 0.0947, 0, 0.6921], ["Cu", "1a", 0.343, 0, 0.5286], ["Cu", "1b", 0.6319, 0.5, 0.6461], ["Cu", "1b", 0.8787, 0.5, 0.4734], ["Cu", "2c", 0.3797, 0.2477, 0.8203], ["Cu", "2c", 0.5933, 0.2532, 0.3554], ["Mg", "1a", 0.2946, 0, 0.2393], ["Mg", "1b", 0.6806, 0.5, 0.9526], ["V", "1a", 0.6096, 0, 0.0834], ["V", "1a", 0.6677, 0, 0.7131], ["V", "1a", 0.9584, 0, 0.3751], ["V", "1b", 0.0138, 0.5, 0.7982], ["V", "1b", 0.3037, 0.5, 0.4624], ["V", "1b", 0.35, 0.5, 0.0919], ["O", "1a", 0.057, 0, 0.2503], ["O", "1a", 0.1046, 0, 0.5099], ["O", "1a", 0.329, 0, 0.707], ["O", "1a", 0.4475, 0, 0.972], ["O", "1a", 0.5424, 0, 0.242], ["O", "1a", 0.578, 0, 0.5601], ["O", "1a", 0.8691, 0, 0.7166], ["O", "1b", 0.1074, 0.5, 0.4704], ["O", "1b", 0.398, 0.5, 0.6156], ["O", "1b", 0.4278, 0.5, 0.935], ["O", "1b", 0.5139, 0.5, 0.2006], ["O", "1b", 0.645, 0.5, 0.4679], ["O", "1b", 0.8717, 0.5, 0.6637], ["O", "1b", 0.9128, 0.5, 0.9208], ["O", "2c", 0.1378, 0.2665, 0.8134], ["O", "2c", 0.245, 0.2638, 0.1111], ["O", "2c", 0.3557, 0.2498, 0.3886], ["O", "2c", 0.6173, 0.2482, 0.7878], ["O", "2c", 0.7249, 0.2223, 0.0595], ["O", "2c", 0.8308, 0.2248, 0.3683]], "relaxed_in": "r²SCAN+U (U = 3 eV on Cu and 1 eV on V)", "before_relaxation": {"source": "a calculated one from the Materials Project", "space_group": "Pm", "cell": {"a": 8.41, "b": 6.08, "c": 10.893, "beta": 98.14}, "sites": [["Ba", "1a", 0, 0, 0], ["Cu", "1a", 0.0877, 0, 0.6897], ["Cu", "1a", 0.3429, 0, 0.5297], ["Cu", "1b", 0.6299, 0.5, 0.6462], ["Cu", "1b", 0.8842, 0.5, 0.4762], ["Cu", "2c", 0.3807, 0.2495, 0.8186], ["Cu", "2c", 0.5925, 0.2503, 0.3592], ["Mg", "1a", 0.2958, 0, 0.2394], ["Mg", "1b", 0.6828, 0.5, 0.9543], ["V", "1a", 0.6142, 0, 0.0862], ["V", "1a", 0.665, 0, 0.714], ["V", "1a", 0.9551, 0, 0.3768], ["V", "1b", 0.0174, 0.5, 0.7962], ["V", "1b", 0.3048, 0.5, 0.4612], ["V", "1b", 0.3484, 0.5, 0.0906], ["O", "1a", 0.0572, 0, 0.2524], ["O", "1a", 0.1038, 0, 0.5116], ["O", "1a", 0.3292, 0, 0.709], ["O", "1a", 0.4509, 0, 0.9764], ["O", "1a", 0.5472, 0, 0.2478], ["O", "1a", 0.5781, 0, 0.5599], ["O", "1a", 0.8693, 0, 0.7218], ["O", "1b", 0.1053, 0.5, 0.4643], ["O", "1b", 0.3944, 0.5, 0.6154], ["O", "1b", 0.4261, 0.5, 0.9314], ["O", "1b", 0.5142, 0.5, 0.1976], ["O", "1b", 0.6441, 0.5, 0.467], ["O", "1b", 0.8711, 0.5, 0.6622], ["O", "1b", 0.9152, 0.5, 0.9204], ["O", "2c", 0.1443, 0.2645, 0.8123], ["O", "2c", 0.2443, 0.2608, 0.1121], ["O", "2c", 0.3625, 0.2474, 0.3883], ["O", "2c", 0.6101, 0.2504, 0.7882], ["O", "2c", 0.7302, 0.2236, 0.0589], ["O", "2c", 0.8248, 0.2282, 0.3699]]}}, "values": {"formation_energy_eV_per_atom": -1.934, "energy_above_hull_meV_per_atom": 14, "band_gap_eV": 1.61, "gap_is_direct": false, "least_direct_gap_eV": 1.65, "density_g_per_cm3": 4.44, "volume_Å3_per_atom": 12.32, "magnetic_order": "ferrimagnetic", "kind_of_order_is_decided_in_this_method": true, "net_moment_μB_per_formula_unit": 0.0, "dimensions_of_bonding": 3, "is_polar": true, "nearest_neighbours_Å": {"V–O": 1.65, "Cu–O": 1.91, "Mg–O": 2.0, "Ba–O": 2.67}, "neighbours": {"Ba": "10 O at 2.67 to 3.16 Å", "Cu1 and Cu4": "5 O at 1.91 to 2.06 Å [distorted CuO₅ trigonal bipyramid]", "Cu2 and Cu3": "5 O at 1.93 to 2.16 Å", "Cu5 and Cu6": "6 O (5 at 1.92 to 2.25 and 1 at 2.69 Å) [CuO₆ octahedron, uneven bonds, angles 72 to 107°]", "Mg1": "6 O at 2.00 to 2.20 Å [MgO₆ octahedron, uneven bonds, angles 82 to 98°]", "Mg2": "6 O at 2.01 to 2.33 Å [MgO₆ octahedron, uneven bonds, angles 79 to 111°]", "V1, V2, V3, V4, V5 and V6": "4 O at 1.65 to 1.89 Å [VO₄ tetrahedron, uneven bonds, angles 104 to 115°]", "O1, O16 and O19": "1 V at 1.67 to 1.69 Å, 1 Mg at 2.00 to 2.10 Å and 1 Ba at 2.67 to 2.78 Å", "O2, O13 and O20": "1 V at 1.71 to 1.75 Å and 2 Cu at 1.97 to 2.05 Å", "O3 and O12": "4 Cu at 1.92 to 1.94 Å", "O4 and O11": "1 V at 1.66 to 1.67 Å and 2 Cu at 2.21 to 2.25 Å", "O5, O10 and O17": "1 V at 1.78 to 1.89 Å, 2 Cu at 1.95 to 2.13 Å and 1 Mg at 2.06 to 2.20 Å", "O6 and O9": "1 V at 1.70 to 1.72 Å and 3 Cu (1 at 1.93 to 1.94 and 2 at 2.69 Å)", "O7": "1 V at 1.67 Å, 1 Cu at 1.93 Å (V–O–Cu 171°) and 1 Ba at 3.07 Å", "O8": "1 V at 1.65 Å and 1 Cu at 1.91 Å (V–O–Cu 178°)", "O14": "1 V at 1.66 Å, 1 Mg at 2.01 Å and 2 Ba at 3.16 Å", "O15": "1 V at 1.73 Å, 2 Cu at 2.01 and 2.06 Å and 1 Ba at 2.93 Å", "O18": "1 V at 1.77 Å, 2 Cu at 2.06 and 2.16 Å and 1 Mg at 2.33 Å"}, "shortest_distances_of_other_pairs_Å": {"Cu–Cu": 2.9, "Cu–Mg": 3.02, "Cu–V": 3.08, "Ba–Mg": 3.31, "Mg–V": 3.31, "Ba–V": 3.47, "Ba–Cu": 3.51, "V–V": 3.7}, "lowest_mixture_of_other_formulas": [{"formula": "Cu2MgV2O8", "space_group": "P2_1/c", "share_of_atoms": 0.605, "formation_energy_eV_per_atom": -2.024, "structure_is_from": "the Materials Project"}, {"formula": "BaCu2V2O8", "space_group": "I-42d", "share_of_atoms": 0.302, "formation_energy_eV_per_atom": -2.143, "structure_is_from": "the Materials Project"}, {"formula": "CuO", "space_group": "C2/c", "share_of_atoms": 0.093, "formation_energy_eV_per_atom": -0.813, "structure_is_from": "the Materials Project"}], "energy_above_that_mixture_meV_per_atom": 14}, "notes_on_the_results": {"notes": ["Through its 10 O, Ba shares faces with 1 Cu and 1 Mg, edges with 2 Mg and 3 V, and corners with 2 Ba, 2 Cu and 4 V. Through its 5 to 6 O, each Cu shares a face with 0 to 1 Ba, edges with 3 to 4 Cu and 0 to 1 Mg, and corners with 0 to 1 Ba, 0 to 2 Cu (Cu–O–Cu 126°) and 4 to 5 V. Through its 6 O, Mg1 shares a face with 1 Ba, edges with 3 Cu, and corners with 6 V. Through its 6 O, Mg2 shares edges with 2 Ba and 3 Cu, and corners with 6 V. Through its 4 O, each V shares edges with 0 to 2 Ba, and corners with 0 to 2 Ba, 4 to 8 Cu and 1 to 3 Mg.", "The formation energy is relative to bcc Ba, Cu's fitted energy, hcp Mg, V's fitted energy and O₂'s fitted energy.", "No other structure of this formula was found to lie lower.", "Its opposed Cu moments are equal, as in an antiferromagnet, and it counts as ferrimagnetic only because no symmetry relates their sites.", "Occupations of the d shells' natural orbitals, out of 1 for each spin, with U = 3 eV on Cu and 1 eV on V: Cu1, majority 1.00, 0.99 × 3, 0.98 and minority 0.99 × 4, 0.32; Cu2, majority 1.00, 0.99 × 3, 0.98 and minority 1.00 × 2, 0.99 × 2, 0.33; Cu3, majority 1.00, 0.99 × 3, 0.98 and minority 1.00, 0.99 × 3, 0.34; Cu4, majority 0.99 × 4, 0.98 and minority 0.99 × 4, 0.31. Other sites are left out.", "The electrons with a U may settle in several states, and this is the lowest that a search found in this cell.", "The band gap is indirect, from the zone-boundary point k = (0, 0, 0.5) to the zone-boundary point k = (0.5, 0, −0.5). Both edges of the gap belong to the spin of the negative moments. The least direct gap within one spin lies at the zone-boundary point k = (0, 0, 0.5). Here k is in the reciprocal axes of the conventional cell."]}, "run_times": {"relaxation_and_ground_state": ["The learned potential PET-OMat, first guess at the structure, which DFT may not use (43 atoms): 17 s on 4 vCPUs (AMD EPYC).", "r²SCAN+U single point, 5 runs (spin-polarised): from 5 s (43 atoms, 18 k-points) to 12 s (86 atoms, 40 k-points) on one H100 GPU, summing to 42 s.", "r²SCAN+U single point, 56 runs: from 41 s (43 atoms, 16 k-points, spin-polarised, light settings) to 7.3 min (43 atoms, 18 k-points, spin-polarised, light settings) on 4 vCPUs, summing to 2.2 h.", "r²SCAN+U single point, 13 runs (spin-polarised): from 15 s (43 atoms, 12 k-points, light settings) to 3.5 min (43 atoms, 80 k-points) on 16 vCPUs, summing to 12 min.", "r²SCAN+U search for the lowest filling of the orbitals, 2 runs (43 atoms, 9 k-points, spin-polarised, light settings): 1.8 to 19 min each on 4 vCPUs (Intel Xeon).", "r²SCAN+U relaxation (43 atoms, 18 k-points, spin-polarised, 7 steps): 3.7 min on 4 vCPUs (Intel Xeon).", "r²SCAN+U relaxation, 2 runs (spin-polarised, 5 steps): 46 s (43 atoms, 24 k-points) and 1.7 min (86 atoms, 12 k-points) on 16 vCPUs (AMD EPYC).", "r²SCAN+U relaxation (86 atoms, 12 k-points, spin-polarised, 5 steps): 10 s on one H100 GPU.", "r²SCAN+U single point with band energies (43 atoms, 80 k-points, bands at 55 k-points, spin-polarised): 8 s on one H100 GPU.", "r²SCAN+U single point with band energies (43 atoms, 80 k-points, bands at 38 k-points, spin-polarised): 1.7 min on 16 vCPUs (AMD EPYC).", "Together these used 15 vCPU-hours and 60 s of an H100."]}}